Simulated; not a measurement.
{"formula": "Zr6NbAl5", "space_group": "P2/m", "property": "plasma frequency and Fermi velocity", "method": {"name": "r²SCAN", "program": "The DFT code and BoltzTraP2 26.3.1", "known_error": "In our tests on 28 metals, its plasma frequencies missed the measured ones by 13% in the median and were mostly too high, most of all in the magnets Fe and FeSn, at 1.7 and 2.6 times the measured."}, "notes": ["BoltzTraP2 interpolated the bands from 1888 irreducible k-points. The sums over the Fermi surface are at 300 K, without spin–orbit coupling. The plasma frequency is Drude's, unscreened. All electrons are taken to have one mean free path λ, which isn't calculated. Correlations that make electrons heavier are left out."], "values": {"plasma_frequency_eV": 2.36, "rms_fermi_velocity_1e5_m_per_s": 2.44, "resistivity_times_mean_free_path_1e-16_ohm_m2": 23.1, "lowest_plasma_frequency_eV": 2.2, "highest_plasma_frequency_eV": 2.45, "resistivity_times_mean_free_path_along_best_axis_1e-16_ohm_m2": 21.0, "resistivity_times_mean_free_path_along_worst_axis_1e-16_ohm_m2": 27.0}, "structure": {"cell": {"a": 5.027, "b": 6.297, "c": 7.44, "beta": 97.23}, "sites": [["Zr", "2i", 0, 0.2563, 0], ["Zr", "4o", 0.3463, 0.2504, 0.6673], ["Nb", "1d", 0.5, 0, 0], ["Al", "1e", 0.5, 0.5, 0], ["Al", "2m", 0.1578, 0, 0.3235], ["Al", "2n", 0.1553, 0.5, 0.3413]], "relaxed_in": "r²SCAN", "starting_structure": "a calculated one from the Alexandria database"}, "ground_state": {"method": "r²SCAN", "program": "dft", "energy_above_hull_meV_per_atom": 89, "magnetic_order": "none"}, "notes_on_the_results": {"notes": ["The plasma frequency is 2.45 eV at 2° from c, 2.42 along b and 2.20 at 2° from the normal to the bc plane, with a root mean square of 2.36. On their own k-mesh, these sums have 0.70 states per eV and atom at the Fermi level.", "The resistivity times λ is 21.0 × 10⁻¹⁶ Ω m² along b, 22.1 at 2° from the normal to the ab plane and 27.0 at 2° from a, with a harmonic mean of 23.1."]}, "run_times": {"this_property": ["r²SCAN single point with band energies, 8 runs (12 atoms, 192 k-points): from 8 s (bands at 257 k-points) to 27 s (bands at 944 k-points) on 16 vCPUs (AMD EPYC), summing to 2.4 min.", "BoltzTraP2, band interpolation and Boltzmann transport, 4 runs (12 atoms): from 2 s (6 bands, 98 irreducible k-points) to 15 s (8 bands, 1,888 irreducible k-points) on 4 vCPUs (AMD EPYC), summing to 24 s.", "Together these used 40 vCPU-minutes."]}}